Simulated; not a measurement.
{"material": "amorphous SiO₂/largely crystalline HfO₂ with an oxide layer of 75% Sr and 25% B", "family": "dipole layers between amorphous silica and largely crystalline hafnia", "design": {"dopant": "B", "codopant": "Sr", "share": 75}, "added_cations_1e14_per_cm2": {"B": 1.81, "Sr": 5.44}, "method": "Learned potentials made this structure. NEP89 quenched the two films, and PET-MAD relaxed them, and then, with every mass set to 25 u, melted the middle of the stack at 5000 K, held it at 3200 K for 4.5 ps, cooled it to 1400 K in 9 ps and then to 100 K, and relaxed it. r²SCAN at 500 eV (PAW, Γ point, dipole correction) then relaxed it for up to 12 steps, towards 0.12 eV/Å. Atoms tagged 0 stayed where the potentials put them, and those tagged 2 moved as one body. The undoped stacks' and crystalline oxides' values were calculated beforehand in the DFT code, with the same PAW files. A threshold shift is the vacuum step of a blank, which is the same stack with a layer of HfO₂, less this stack's.", "check_against_measurements": "This method missed its check: for six elements, differences between mean shifts were 0.32 V off, where 0.25 was allowed and predicting no change gives 0.44. That supports a large change's direction, and not its size. The other quantities are unchecked. No measured shift was compared for B. Measured with Sr alone, in other stacks: the most negative of five caps of unknown dose (Kirsch et al., Applied Physics Letters, 2008), whose shifts were 0.25 to 0.6 V in size (Sivasubramani et al., VLSI Symposium 2007).", "limits": "There is no silicon channel, gate metal or fixed charge, and the layer was put at the interface by hand. The potentials have no explicit long-range electrostatics. PET-MAD's energies favour large dipoles more than r²SCAN's do, so it probably exaggerates differences between layers. The slab's free faces can set its gap. The melt's height is fixed by an assumed volume for each oxide, which the added thickness mostly repeats.", "note": "This is one small glass. Its step scatters from glass to glass by 0.6 to 1.2 V, depending on the layer, so only the mean of many is a prediction. A state's shares are as the DFT code divides it among the atoms, and another division would give other shares.", "zero_of_the_shifts": "The blank only adds HfO₂ to HfO₂, which should shift nothing, yet its vacuum step lies 0.26 ± 0.05 V from that of the stack with no layer, for an unknown cause. So the zero of these shifts is unsure by about that much, and those from the blank were mostly more negative than the measured ones.", "threshold_shift_of_all_cells_V": {"mean": -0.932, "standard_error": 0.089, "cells": 127, "mean_from_the_stack_with_no_layer": -0.661}, "r2SCAN": {"vacuum_step_hafnia_less_silica_eV": -0.297, "slab_gap_eV": 4.192, "highest_filled_state_shares": {"O": 0.94, "Si": 0.0, "Hf": 0.03, "Sr": 0.02, "B": 0.01}, "lowest_empty_state_shares": {"O": 0.69, "Si": 0.27, "Hf": 0.01, "Sr": 0.03, "B": 0.0}, "threshold_shift_V": -0.437, "largest_force_left_eV_per_angstrom": 0.081, "dopants": {"B": {"effective_coordination_number": 2.91, "oxygen_bond_angstrom": 1.365, "share_of_its_oxygens_on_Si": 0.33, "share_of_its_oxygens_on_Hf": 0.33}, "Sr": {"effective_coordination_number": 5.42, "oxygen_bond_angstrom": 2.502, "share_of_its_oxygens_on_Si": 0.46, "share_of_its_oxygens_on_Hf": 0.73}}, "Si_O_Si_bridges": 42, "oxygens_on_one_Si": 12, "O_O_bonds": 0}, "structure_from_the_learned_potentials": {"cell_angstrom": [10.5, 10.5, 29.0], "elements": "O O Si O O O O O O O Si O O O Si Si O O Si Si O O Si Si O O Si O Si Si O Si Si Si Si Si O Si Si O Si O Si O O O O O Si O O O O O O Si O O O O O O O Si O O Si O O O O O O Hf Hf Hf O O O Hf O O O O O Hf O O O Hf Hf Hf O O O Hf O O O O O Hf O O O O O O O Hf O O O O Hf O Hf O O Hf Hf O O O Hf O O O O O Hf O Hf Hf Hf Hf O Hf O O O Hf O Hf Sr O O O Sr O Sr Sr O O B O O B O Sr Sr", "tags": "10100010110100101111011010000011100011111111101011110000100000100001011122112221211122111112122221211212212122121111121221112222222111121112222111111111111111111", "positions_angstrom": [[8.615, 8.693, 10.207], [10.096, 2.97, 6.2], [2.261, 10.256, 11.11], [10.276, 7.886, 8.323], [8.275, 9.634, 7.679], [0.673, 5.413, 7.441], [8.364, 5.054, 10.431], [6.567, 9.819, 5.534], [0.509, 5.953, 9.752], [2.779, 8.834, 11.699], [7.968, 6.648, 6.548], [6.438, 6.184, 13.623], [10.433, 0.871, 7.744], [6.603, 4.826, 8.54], [6.202, 7.687, 13.163], [10.237, 1.318, 6.189], [0.032, 7.624, 15.593], [1.309, 0.577, 12.138], [7.681, 1.644, 11.451], [4.213, 4.796, 11.554], [8.426, 7.992, 5.693], [3.473, 0.812, 10.774], [6.915, 2.068, 14.634], [3.906, 7.888, 8.098], [3.43, 6.2, 11.096], [9.047, 0.356, 5.565], [1.273, 0.52, 8.575], [5.052, 3.951, 6.719], [8.095, 9.594, 6.066], [8.754, 8.41, 8.631], [5.735, 1.152, 15.216], [3.882, 7.776, 11.088], [3.253, 2.222, 9.936], [2.573, 0.771, 6.035], [4.541, 2.48, 7.17], [5.128, 10.182, 6.2], [4.081, 4.663, 13.133], [10.24, 0.877, 12.386], [8.216, 9.357, 11.619], [7.639, 8.302, 12.681], [6.95, 4.336, 10.02], [5.284, 7.846, 11.831], [10.344, 6.1, 15.979], [3.356, 3.54, 10.888], [9.62, 5.141, 14.896], [2.347, 10.496, 7.471], [7.327, 2.023, 13.0], [4.578, 6.407, 7.95], [9.989, 4.647, 10.067], [10.478, 4.169, 11.513], [5.758, 4.821, 11.018], [9.316, 1.642, 11.285], [7.896, 7.128, 8.117], [5.435, 1.147, 6.882], [3.135, 2.264, 6.374], [9.962, 4.317, 7.162], [7.218, 0.101, 11.249], [4.354, 2.448, 8.776], [2.32, 7.533, 7.86], [6.473, 6.124, 6.191], [8.878, 5.3, 6.438], [1.109, 0.936, 5.354], [4.104, 8.383, 9.603], [0.96, 6.769, 8.335], [9.624, 3.639, 8.608], [4.681, 8.892, 7.085], [5.628, 5.337, 7.342], [1.803, 1.956, 9.227], [3.78, 10.468, 5.276], [9.494, 9.915, 12.499], [1.446, 2.777, 14.904], [1.296, 9.971, 9.805], [5.673, 5.76, 21.714], [6.928, 2.258, 23.295], [10.216, 2.242, 19.252], [6.634, 2.679, 19.744], [8.396, 5.762, 21.9], [5.674, 2.259, 21.713], [5.636, 0.509, 23.67], [1.209, 9.708, 19.658], [5.634, 7.515, 23.67], [4.314, 3.909, 20.115], [5.464, 2.224, 18.279], [2.092, 3.996, 18.88], [0.381, 4.011, 23.662], [9.513, 7.511, 22.188], [4.126, 6.88, 15.123], [9.291, 7.525, 20.07], [8.204, 2.164, 18.63], [6.602, 0.684, 17.255], [8.42, 9.3, 19.119], [6.93, 9.257, 23.295], [1.531, 1.188, 19.511], [3.149, 2.261, 21.909], [5.677, 9.256, 21.712], [9.511, 4.011, 22.187], [0.382, 0.51, 23.662], [4.343, 7.368, 20.115], [8.398, 9.26, 21.901], [6.432, 5.669, 16.629], [6.784, 0.101, 19.398], [4.26, 7.513, 22.2], [8.037, 9.794, 17.249], [8.078, 7.509, 23.718], [2.823, 4.011, 23.722], [9.743, 4.048, 20.049], [5.635, 4.013, 23.67], [0.938, 0.509, 15.368], [8.076, 4.011, 23.714], [1.673, 9.259, 23.295], [2.952, 1.95, 17.373], [0.381, 7.51, 23.662], [1.497, 6.717, 19.234], [3.304, 9.059, 15.046], [10.223, 5.933, 19.406], [2.893, 9.186, 18.842], [3.366, 2.202, 19.225], [0.424, 5.755, 21.706], [0.101, 2.874, 17.447], [1.674, 5.758, 23.294], [6.93, 5.761, 23.295], [4.115, 5.98, 17.983], [6.964, 4.565, 19.252], [10.166, 1.723, 13.75], [9.512, 0.511, 22.189], [3.146, 9.263, 21.909], [2.822, 0.511, 23.724], [3.147, 5.762, 21.908], [0.421, 2.258, 21.708], [8.078, 0.509, 23.717], [4.262, 0.511, 22.201], [9.583, 0.365, 20.082], [1.965, 3.616, 16.779], [5.137, 5.132, 15.079], [4.974, 9.318, 19.338], [4.263, 4.013, 22.198], [10.452, 9.194, 18.311], [6.053, 6.149, 18.469], [8.054, 1.622, 15.706], [0.423, 9.256, 21.707], [8.394, 2.26, 21.901], [1.675, 2.26, 23.294], [2.821, 7.511, 23.723], [3.145, 5.659, 19.618], [2.295, 7.79, 16.833], [3.708, 4.035, 15.806], [9.645, 5.899, 17.495], [4.234, 0.589, 20.137], [3.416, 0.841, 15.341], [5.109, 9.928, 17.434], [9.486, 9.709, 15.393], [8.304, 3.891, 16.795], [6.721, 7.981, 18.944], [5.537, 8.629, 14.29], [4.299, 8.214, 14.829], [1.364, 5.485, 16.146], [7.096, 2.731, 10.401], [0.679, 1.648, 14.755], [6.668, 3.67, 14.763], [1.525, 4.69, 13.432], [8.256, 4.706, 13.042]]}, "structure_after_r2SCAN": {"cell_angstrom": [10.5, 10.5, 29.0], "elements": "O O Si O O O O O O O Si O O O Si Si O O Si Si O O Si Si O O Si O Si Si O Si Si Si Si Si O Si Si O Si O Si O O O O O Si O O O O O O Si O O O O O O O Si O O Si O O O O O O Hf Hf Hf O O O Hf O O O O O Hf O O O Hf Hf Hf O O O Hf O O O O O Hf O O O O O O O Hf O O O O Hf O Hf O O Hf Hf O O O Hf O O O O O Hf O Hf Hf Hf Hf O Hf O O O Hf O Hf Sr O O O Sr O Sr Sr O O B O O B O Sr Sr", "tags": "10100010110100101111011010000011100011111111101011110000100000100001011122112221211122111112122221211212212122121111121221112222222111121112222111111111111111111", "positions_angstrom": [[8.621, 8.701, 10.199], [10.096, 2.97, 6.2], [2.24, 10.313, 11.116], [10.276, 7.886, 8.323], [8.275, 9.634, 7.679], [0.673, 5.413, 7.441], [8.352, 5.048, 10.415], [6.567, 9.819, 5.534], [0.494, 5.956, 9.742], [2.773, 8.894, 11.69], [7.968, 6.648, 6.548], [6.41, 6.24, 13.561], [10.433, 0.871, 7.744], [6.603, 4.826, 8.54], [6.201, 7.752, 13.134], [10.237, 1.318, 6.189], [-0.012, 7.703, 15.418], [1.268, 0.666, 12.093], [7.636, 1.669, 11.366], [4.183, 4.859, 11.499], [8.426, 7.992, 5.693], [3.452, 0.868, 10.774], [6.824, 2.145, 14.517], [3.906, 7.888, 8.098], [3.432, 6.278, 11.035], [9.047, 0.356, 5.565], [1.273, 0.52, 8.575], [5.052, 3.951, 6.719], [8.095, 9.594, 6.066], [8.754, 8.41, 8.631], [5.63, 1.227, 15.054], [3.884, 7.85, 11.07], [3.231, 2.263, 9.919], [2.573, 0.771, 6.035], [4.541, 2.48, 7.17], [5.128, 10.182, 6.2], [4.026, 4.727, 13.068], [10.192, 0.975, 12.307], [8.202, 9.405, 11.587], [7.643, 8.357, 12.661], [6.929, 4.347, 10.014], [5.287, 7.929, 11.798], [10.29, 6.192, 15.85], [3.323, 3.616, 10.812], [9.567, 5.211, 14.792], [2.347, 10.496, 7.471], [7.263, 2.083, 12.895], [4.578, 6.407, 7.95], [9.98, 4.644, 10.056], [10.476, 4.157, 11.487], [5.741, 4.854, 10.998], [9.266, 1.677, 11.168], [7.896, 7.128, 8.117], [5.435, 1.147, 6.882], [3.135, 2.264, 6.374], [9.962, 4.317, 7.162], [7.188, 0.119, 11.18], [4.354, 2.448, 8.776], [2.32, 7.533, 7.86], [6.473, 6.124, 6.191], [8.878, 5.3, 6.438], [1.109, 0.936, 5.354], [4.105, 8.439, 9.578], [0.96, 6.769, 8.335], [9.624, 3.639, 8.608], [4.681, 8.892, 7.085], [5.628, 5.337, 7.342], [1.794, 1.972, 9.194], [3.78, 10.468, 5.276], [9.476, 10.0, 12.44], [1.374, 2.858, 14.804], [1.29, 9.986, 9.807], [5.59, 5.879, 21.544], [6.845, 2.377, 23.125], [10.139, 2.347, 19.11], [6.56, 2.756, 19.59], [8.313, 5.881, 21.73], [5.59, 2.378, 21.543], [5.553, 0.628, 23.5], [1.103, 9.812, 19.487], [5.551, 7.634, 23.5], [4.235, 4.027, 19.949], [5.392, 2.312, 18.122], [2.017, 4.093, 18.733], [0.298, 4.13, 23.492], [9.429, 7.629, 22.018], [4.056, 6.971, 14.979], [9.228, 7.651, 19.902], [8.136, 2.266, 18.493], [6.495, 0.759, 17.1], [8.331, 9.404, 18.964], [6.847, 9.376, 23.125], [1.451, 1.287, 19.351], [3.065, 2.38, 21.739], [5.593, 9.374, 21.542], [9.427, 4.129, 22.017], [0.299, 0.629, 23.492], [4.272, 7.469, 19.936], [8.315, 9.378, 21.731], [6.367, 5.772, 16.536], [6.697, 0.212, 19.235], [4.177, 7.632, 22.03], [7.913, 9.86, 17.101], [7.994, 7.628, 23.548], [2.739, 4.13, 23.552], [9.669, 4.164, 19.884], [5.551, 4.132, 23.5], [0.834, 0.579, 15.183], [7.992, 4.129, 23.544], [1.59, 9.378, 23.125], [2.864, 2.039, 17.234], [0.297, 7.629, 23.492], [1.418, 6.816, 19.061], [3.266, 9.164, 14.882], [10.149, 6.046, 19.266], [2.796, 9.296, 18.697], [3.285, 2.304, 19.079], [0.341, 5.873, 21.536], [0.017, 2.972, 17.303], [1.591, 5.877, 23.124], [6.846, 5.879, 23.125], [4.032, 6.084, 17.823], [6.896, 4.651, 19.095], [10.076, 1.878, 13.627], [9.428, 0.63, 22.019], [3.062, 9.382, 21.739], [2.738, 0.63, 23.554], [3.063, 5.881, 21.738], [0.338, 2.377, 21.537], [7.994, 0.628, 23.547], [4.179, 0.63, 22.031], [9.509, 0.464, 19.914], [1.882, 3.713, 16.667], [5.066, 5.221, 15.009], [4.881, 9.418, 19.185], [4.179, 4.132, 22.028], [10.367, 9.311, 18.115], [5.966, 6.251, 18.374], [7.955, 1.705, 15.594], [0.34, 9.375, 21.537], [8.311, 2.378, 21.731], [1.592, 2.379, 23.124], [2.737, 7.63, 23.553], [3.062, 5.771, 19.454], [2.235, 7.91, 16.677], [3.633, 4.112, 15.686], [9.586, 6.006, 17.354], [4.158, 0.696, 19.973], [3.306, 0.951, 15.194], [5.015, 9.989, 17.278], [9.406, 9.761, 15.313], [8.219, 3.998, 16.692], [6.649, 8.081, 18.816], [5.544, 8.703, 14.255], [4.263, 8.311, 14.716], [1.315, 5.587, 16.008], [7.038, 2.736, 10.309], [0.585, 1.75, 14.63], [6.585, 3.745, 14.653], [1.494, 4.803, 13.394], [8.213, 4.736, 12.988]]}, "run_times": ["melt and quench of 2 cells with the learned potential PET-MAD, 64 runs (161 atoms): 2,542 to 6,473 s each on 4 vCPUs (AMD EPYC, Intel Xeon).", "r²SCAN relaxation, 127 runs (161 atoms): 115 to 875 s each on 16 vCPUs (AMD EPYC, Intel Xeon).", "HSE06 single point, 4 runs (161 atoms): 391 to 465 s each on 16 vCPUs (AMD EPYC)."]}